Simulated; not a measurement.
{"formula": "BaNiRhZn", "space_group": "R3m", "property": "Bader charges", "method": {"name": "r²SCAN, with Bader's analysis of the density", "program": "our DFT code", "known_error": "In our tests on over 100 crystals, our DFT code's and VASP's mean charges of an element differed by 0.01 e in the median, and by about 0.3 e at most, in perchlorates, where our DFT code's match a calculation with all the electrons."}, "notes": ["A Bader charge is not an oxidation state: in a salt it's usually smaller, and in an alloy it also counts how the atoms share the space.", "Our own script averages the atoms' charges, and gives any maximum of the density on a bond between two like atoms of a non-metal or metalloid to those atoms.", "Electrons between the atoms, as in an electride, count as an atom's unless the density has a maximum there."], "caution": "The crystal's structure or ground state is in some doubt; see the notes after the results.", "values": {"mean_charges_e": {"Ba": 1.2, "Ni": -0.32, "Rh": -0.9, "Zn": 0.03}, "mean_basin_volumes_Å3": {"Ba": 29.4, "Ni": 17.4, "Rh": 23.7, "Zn": 17.9}}, "structure": {"cell": {"a": 4.332, "c": 16.336}, "sites": [["Ba", "3a", 0, 0, 0], ["Ni", "3a", 0, 0, 0.1761], ["Rh", "3a", 0, 0, 0.8202], ["Zn", "3a", 0, 0, 0.4976]], "relaxed_in": "r²SCAN", "starting_structure": "a calculated one from the Alexandria database"}, "ground_state": {"method": "r²SCAN", "program": "our DFT code", "energy_above_hull_meV_per_atom": 29, "magnetic_order": "ferromagnetic", "kind_of_order_is_decided_in_this_method": false}, "notes_on_the_results": {"notes": ["The remaining notes are on the crystal's structure and ground state.", "The magnetic order is undecided, since the lowest states are too close to rank with confidence. DFT often gives a metal weak moments that the real one lacks, so this one's may not be real."]}, "run_times": {"this_property": ["Our DFT code, r²SCAN single point with Bader charges (4 atoms, 2,704 k-points, spin-polarised): 59 s on 16 vCPUs (AMD EPYC)."]}}